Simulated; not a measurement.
{"formula": "Zn4P6ON12", "space_group": "I-43m", "property": "Pockels effect", "method": {"name": "r²SCAN perturbation theory for χ⁽²⁾, the Raman tensors, the Born charges and the vibrations at Γ, in a clamped cell at 0 K and at low optical frequency", "program": "The DFT code, with our own scripts for combining those by Veithen, Gonze and Ghosez's formula", "known_error": "In our tests on ten bulk crystals with gaps over 1.5 eV in r²SCAN, a main entry was typically 16% from the measured one and 0.6 to 1.3 times it, but three or four times off against films of AlN and GaN, and other entries were rougher."}, "notes": ["r is in Voigt's notation, with x, y and z along a, b and c. Symmetry gives the entries that aren't listed, and all change sign in the inverted crystal.", "Each largest value is over all polarisations of the light and directions of the field. The field's sense, which isn't given, is the one that makes r positive, and its parts' signs follow that.", "A field E changes the refractive index n by −n³rE/2.", "A direction in square brackets is a lattice vector's.", "r²SCAN can make the gap of an oxide of Zn far too narrow and the electrons' response too large, as in our tests it made ZnO's d₃₃ three times what Zu et al. (arXiv:2304.14532) measured.", "The remaining notes are on the crystal's structure and ground state.", "The gap in r²SCAN is typically 20 to 30% too narrow, by our tests."], "structure": {"cell": {"a": 8.023}, "sites": [["Zn", "8c", 0.1483, 0.1483, 0.1483], ["P", "12d", 0.25, 0.5, 0], ["O", "2a", 0, 0, 0], ["N", "24g", 0.1374, 0.1374, 0.4015]], "relaxed_in": "r²SCAN", "starting_structure": "a calculated one from the Materials Project"}, "values": {"largest_r_pm_per_V": 1.23, "largest_n3r_pm_per_V": 10.3, "largest_n3r_over_the_permittivity_along_the_field_pm_per_V": 1.2, "of_the_largest_r": {"light_polarised": "along [111]", "field": "along [111]", "electrons_part_pm_per_V": 0.79, "ions_part_pm_per_V": 0.44, "clamped_permittivity_along_the_field": 8.57, "vibrations_that_give_most": [{"frequency_cm-1": 381, "part_pm_per_V": 0.17, "kinetic_energy": "94% on O"}, {"frequency_cm-1": 445, "part_pm_per_V": 0.13, "kinetic_energy": "87% on N and 12% on P"}, {"frequency_cm-1": 570, "part_pm_per_V": 0.07, "kinetic_energy": "53% on P and 46% on N"}]}, "r_pm_per_V": {"r41": -1.06}, "electrons_parts_pm_per_V": {"r41": -0.68}, "ions_parts_pm_per_V": {"r41": -0.38}, "refractive_index": 2.035}, "ground_state": {"method": "r²SCAN", "program": "dft", "energy_above_hull_meV_per_atom": 0, "magnetic_order": "none"}, "notes_on_the_results": {"notes": ["The electrons' response keeps r²SCAN's own gap, which is about 3.6 eV on its k-mesh, though a mesh can miss the band edges. The cell is clamped, as above its acoustic resonances, so the part that a piezoelectric strain adds is left out.", "The product n³r is largest for about the same light and field as r.", "The ratio of n³r to the clamped permittivity along the field is largest for about the same light and field as r."]}, "run_times": {"this_property": ["r²SCAN DFPT Raman tensors and χ⁽²⁾ with their ground state (23 atoms, 3×3×3 k-mesh, further k-points of its own for the field's response): 28 s on 16 vCPUs (AMD EPYC).", "r²SCAN DFPT Γ-point phonons, permittivity and Born charges with their ground state (23 atoms, 32 k-points, further k-points of its own for the field's response): 49 s on 16 vCPUs (AMD EPYC).", "Together these used 21 vCPU-minutes."]}}